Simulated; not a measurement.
{"property": "how strain changes a point defect's energies", "host": "L1₂ Al3Sc", "formula": "Al3Sc", "defect": "a vacancy of Sc", "symbol": "v_Sc", "method": "Plane-wave PAW DFT, in a supercell of 108 sites with 6×6×6 k-points, Methfessel–Paxton smearing of 0.2 eV and the defect's own symmetry, at 0 K and without vibrations, dispersion or spin–orbit coupling. It started on that site and was rattled and relaxed, and no other site was searched. PBEsol relaxed the atoms to 0.005 eV/Å without strain, and to 0.01 at each strain of the series. r²SCAN and RPBE each moved the atoms again, without strain. Each method has its own lattice and elastic constants, and its cutoff's middle is 390 eV in PBEsol, 450 eV in r²SCAN and 390 eV in RPBE. Each relaxed cell was searched for lower electronic states of that symmetry. A strained one starts from the unstrained structure and magnetic order, so another form may come lower under strain. Dipoles come from the stress less the perfect supercell's, averaged over the defect's own symmetry.", "known_error": "On about 4×4×4 k-points the main method (PBEsol, or RPBE in Fe, Co and Ni) missed 63 measured volumes of solutes and vacancies in elemental metals by just over 25% of their mean size on average, with every clear sign right, which narrowly fails a mark that was set beforehand. It was worst in iron and for both vacancies that were checked, whose contractions came out about twice the measured ones. No compound was checked. The series' departures from straight lines depend on the k-mesh, and are unsure.", "definitions": "Strain and stress are positive in tension. The conventional cell's a lies along x and its b in the plane of x and y, and tensors are listed as xx, yy, zz, yz, xz and xy. The elastic dipole is minus the formation energy's slope in the strain, with the atoms' chemical potentials fixed. The relaxation volume is that energy's slope in the pressure, where 1 Å³ is 6.24 meV/GPa. It's the crystal's change of volume at a fixed number of sites. An atom's listed neighbours are only its nearest, and may leave out bonds that are over about a tenth longer. So these volumes and the series leave out the new site that a vacancy's atom may take elsewhere, which its formation volume and enthalpy would include. Under biaxial strain the crystal is a film on the named plane with a free face, and under uniaxial stress a bar along the named direction with free sides, both by linear elasticity.", "notes": [], "host_crystal": {"space_group": "Pm-3m", "a_b_c_Å": {"PBEsol": [4.071, 4.071, 4.071], "r²SCAN": [4.086, 4.086, 4.086], "RPBE": [4.138, 4.138, 4.138]}, "volume_per_atom_Å3": {"PBEsol": 16.87, "r²SCAN": 17.06, "RPBE": 17.71}, "bulk_modulus_GPa": {"PBEsol": 92, "r²SCAN": 94, "RPBE": 83}, "elastic_constants_in_PBEsol_GPa": {"C11": 192, "C12": 42, "C44": 78}}, "structure_in_PBEsol": {"point_group_within_0.04_Å": "m-3m", "in_words": "A site of Sc, which in the perfect crystal has 12 neighbours at a mean 2.88 Å, is empty, with 12 Al at 2.81 Å from its middle.", "nearest_atoms_Å": ["Al 0.00 1.99 1.99", "Al 1.99 0.00 1.99", "Al 1.99 1.99 0.00", "Al 0.00 -1.99 -1.99", "Al -1.99 -1.99 0.00", "Al 0.00 1.99 -1.99", "Al 1.99 0.00 -1.99", "Al -1.99 0.00 1.99", "Al -1.99 1.99 0.00", "Al -1.99 0.00 -1.99", "Al 0.00 -1.99 1.99", "Al 1.99 -1.99 0.00"]}, "elastic_dipole_eV": {"PBEsol": [-3.3, -3.3, -3.3, 0.0, 0.0, 0.0], "r²SCAN": [-3.5, -3.5, -3.5, 0.0, 0.0, 0.0], "RPBE": [-3.4, -3.4, -3.4, 0.0, 0.0, 0.0]}, "relaxation_volume_Å3": {"PBEsol": -5.7, "r²SCAN": -6.0, "RPBE": -6.7}, "slopes_of_the_formation_energy": {"meV_per_%_of_biaxial_strain": {"(0 0 1)": {"PBEsol": 51, "r²SCAN": 56, "RPBE": 54}}, "meV_per_%_of_strain_under_uniaxial_stress": {"[1 0 0]": {"PBEsol": 21, "r²SCAN": 23, "RPBE": 22}}}, "agreement_of_the_methods": "Each of the defect's volumes and slopes has 3 methods. Of the 3 that aren't close to zero, they agree on every sign, and their range is a median 10% of the largest size.", "series_in_PBEsol": {"hydrostatic_pressure": {"volume_change_%": [-1.5, 0.0, 1.5], "pressure_GPa": [1.42, 0.0, -1.33], "defect": {"change_in_formation_energy_meV": [-51, 0, 47], "mean_distance_from_an_empty_site_of_Sc_to_its_neighbours_Å": [2.794, 2.808, 2.822]}}, "biaxial_strain_on_(0 0 1)": {"strain_%": [-2.0, -1.0, 0.0, 1.0, 2.0], "stress_GPa": [-4.75, -2.26, 0.0, 2.05, 3.88], "volume_change_per_unit_strain": 1.56, "defect": {"change_in_formation_energy_meV": [-133, -58, 0, 45, 79], "mean_distance_from_an_empty_site_of_Sc_to_its_neighbours_Å": [2.775, 2.791, 2.808, 2.823, 2.838]}}, "uniaxial_stress_along_[1 0 0]": {"strain_%": [-1.0, 0.0, 1.0], "stress_GPa": [-1.79, 0.0, 1.74], "volume_change_per_unit_strain": 0.64, "defect": {"change_in_formation_energy_meV": [-24, 0, 18], "mean_distance_from_an_empty_site_of_Sc_to_its_neighbours_Å": [2.8, 2.808, 2.814]}}}, "run_times": ["PBEsol relaxation, in the DFT code (107 atoms): 18 s on 32 vCPUs (AMD EPYC).", "PBEsol relaxation and search for lower states of the perfect supercell, in the DFT code (108 atoms): 32 s on 32 vCPUs (AMD EPYC).", "PBEsol relaxation and search for lower states, in the DFT code (107 atoms): 77 s on 32 vCPUs (AMD EPYC).", "PBEsol relaxations and searches for lower states under strain of the perfect supercell, in the DFT code, 3 runs (108 atoms): 64 to 221 s each on 32 vCPUs (AMD EPYC).", "PBEsol relaxations and searches for lower states under strain, in the DFT code, 3 runs (107 atoms): 126 to 415 s each on 32 vCPUs (AMD EPYC).", "r²SCAN relaxation and search for lower states of the perfect supercell, in the DFT code (108 atoms): 53 s on 32 vCPUs (AMD EPYC).", "r²SCAN relaxation and search for lower states, in the DFT code (107 atoms): 111 s on 32 vCPUs (AMD EPYC).", "RPBE relaxation and search for lower states of the perfect supercell, in the DFT code (108 atoms): 46 s on 32 vCPUs (AMD EPYC).", "RPBE relaxation and search for lower states, in the DFT code (107 atoms): 65 s on 32 vCPUs (AMD EPYC)."]}